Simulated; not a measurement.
{"formula": "Ba2AgAu3As4", "space_group": "P-4m2", "property": "Mössbauer parameters", "of": {"nucleus": "197Au"}, "method": {"name": "r²SCAN", "program": "dft", "known_error": "Those of linear gold(I) were 11 to 38% too small, and those of square-planar gold(III) up to 1.9 mm/s off, most of all where the measured one is near zero."}, "notes": ["Spin–orbit coupling is left out, which can move the gradients at and beside Au. In our tests it moved some heavy elements' by next to nothing, and Bi's in Bi₂Se₃ by over half."], "caution": "Some of these results are doubtful; see the notes after them.", "structure": {"cell": {"a": 4.711, "c": 10.486}, "sites": [["Ba", "2g", 0, 0.5, 0.2513], ["Ag", "1a", 0, 0, 0], ["Au", "1b", 0.5, 0.5, 0], ["Au", "2g", 0, 0.5, 0.6171], ["As", "1c", 0.5, 0.5, 0.5], ["As", "1d", 0, 0, 0.5], ["As", "2g", 0, 0.5, 0.8665]], "relaxed_in": "r²SCAN", "starting_structure": "a calculated one from the Alexandria database"}, "values": {"sites": {"Au1": {"isomer_shift_mm_per_s": null, "quadrupole_splitting_mm_per_s": 0.19, "Vzz_1e21_V_per_m2": 1.75, "asymmetry": 0, "Vzz_axis": "along c"}, "Au2": {"isomer_shift_mm_per_s": null, "quadrupole_splitting_mm_per_s": -0.68, "Vzz_1e21_V_per_m2": -6.38, "asymmetry": 0.03, "Vzz_axis": "along c (towards a neighbouring As)"}}}, "ground_state": {"method": "r²SCAN", "program": "dft", "energy_above_hull_meV_per_atom": 60, "magnetic_order": "none"}, "notes_on_the_results": {"notes": ["The parameters are for atoms at rest. Velocities are for the γ ray of 77.3 keV. The splitting has the sign of eQVzz, for the ground level's tabulated quadrupole moment Q of +547 mb (Stone, IAEA, INDC(NDS)-0833, 2021). A site's number counts its element's sites in the structure's order.", "At Au1 the isomer shift comes out as +0.86 mm/s.", "At Au2 the isomer shift comes out as +2.06 mm/s.", "At Au2, a coarser mesh of k-points changes the quadrupole splitting by 0.08 mm/s.", "By Löwdin's projections in the DFT code, Au1's d orbitals hold 9.68 electrons, and dxy + dx²−y² − (dxz + dyz)/2 − dz² is +0.02, with z along the axis of Vzz; Au2's d orbitals hold 9.56 electrons, and dxy + dx²−y² − (dxz + dyz)/2 − dz² is −0.03, with z along the axis of Vzz. These counts move charge from anions to cations, so they compare only between sites with like neighbours, and to about 0.03 electron. A positive imbalance makes Vzz more positive, but uneven p orbitals, which aren't counted, often outweigh it.", "The isomer shift is against a source in Pt, from the density at the nucleus by a straight line that is fitted to the measured shifts of 12 sites. It misses those by nearly a fifth of their range, so the shift isn't given as a value."]}, "run_times": {"this_property": ["r²SCAN single point with electric field gradients (10 atoms, 1,690 k-points): 3.9 min on 4 vCPUs (Intel Xeon).", "r²SCAN single point with electric field gradients on a coarser k-mesh as a check (10 atoms, 784 k-points): 90 s on 4 vCPUs (Intel Xeon).", "r²SCAN single point (10 atoms, 384 k-points): 46 s on 4 vCPUs (AMD EPYC).", "Together these used 25 vCPU-minutes."]}}